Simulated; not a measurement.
{"formula": "Na3(CO3)2", "space_group": "Pnnm", "property": "relaxed structure and formation energy", "method": {"name": "r²SCAN", "program": "dft", "known_error": "On oxides and halides in our tests, it missed measured formation enthalpies by 0.07 eV per atom and volumes by 1% on average. Its competing phases and elements may have used any of our builds. Put on one zero, their energies agreed within 0.13 meV per atom in nine of ten, but about one magnetic run in fifty ended in another state."}, "notes": ["A learned potential took the relaxation's first steps, and DFT finished it. No distortion of lower symmetry was looked for, except any that an order of spins or orbitals brings, so the crystal may be unstable against one.", "The hull is built from a list of measured and predicted phases of these elements, in the same method. Most of those were relaxed by a learned potential and then loosely by DFT, which in a few left the potential's cell as it was.", "The states at the Fermi level are averaged over about 0.1 eV.", "A label such as Na1 counts that element's sites, in the structure's order.", "The formation energy is relative to bcc Na, graphite and O₂ molecules.", "r²SCAN can give a metal moments that are too large, or that the real one lacks, and can choose the wrong order."], "caution": "Some of these results are doubtful; see the notes after them.", "structure": {"cell": {"a": 4.833, "b": 6.193, "c": 8.992}, "sites": [["Na", "2a", 0, 0, 0], ["Na", "4f", 0, 0.5, 0.1847], ["C", "4g", 0.47, 0.2549, 0], ["O", "4g", 0.2731, 0.6968, 0], ["O", "8h", 0.16, 0.7277, 0.3774]], "relaxed_in": "r²SCAN", "before_relaxation": {"source": "a calculated one from the Alexandria database", "space_group": "Pnnm", "cell": {"a": 4.911, "b": 6.336, "c": 9.169}, "sites": [["Na", "2a", 0, 0, 0], ["Na", "4f", 0, 0.5, 0.1852], ["C", "4g", 0.471, 0.2542, 0], ["O", "4g", 0.2735, 0.6984, 0], ["O", "8h", 0.1585, 0.7274, 0.3785]]}}, "values": {"formation_energy_eV_per_atom": -1.692, "energy_above_hull_meV_per_atom": 37, "cohesive_energy_eV_per_atom": 4.92, "band_gap_eV": 0.0, "states_at_fermi_level_per_eV_per_atom": 0.46, "unenhanced_sommerfeld_coefficient_mJ_per_K2_per_mol_of_atoms": 1.09, "density_g_per_cm3": 2.33, "volume_Å3_per_atom": 12.23, "magnetic_order": "ferromagnetic", "kind_of_order_is_decided_in_this_method": false, "net_moment_μB_per_formula_unit": 1.0, "dimensions_of_bonding": 3, "is_polar": false, "nearest_neighbours_Å": {"C–O": 1.28, "Na–O": 2.3}, "neighbours": {"Na1": "6 O (2 at 2.30 and 4 at 2.43 Å)", "Na2": "6 O (2 at 2.36, 2 at 2.42 and 2 at 2.45 Å) [NaO₆ octahedron, angles 80 to 111°]", "C": "3 O at 1.28 Å", "O1": "1 C at 1.28 Å and 3 Na (1 at 2.30 and 2 at 2.45 Å)", "O2": "1 C at 1.28 Å and 3 Na (1 at 2.36, 1 at 2.42 and 1 at 2.43 Å)"}, "shortest_distances_of_other_pairs_Å": {"Na–Na": 3.32}, "lowest_mixture_of_other_formulas": [{"formula": "Na2CO3", "space_group": "P2_1/c", "share_of_atoms": 0.545, "formation_energy_eV_per_atom": -1.877, "structure_is_by_analogy": true}, {"formula": "Na2C2O5", "space_group": "P-1", "share_of_atoms": 0.409, "formation_energy_eV_per_atom": -1.72, "structure_is_from": "our own calculations"}, {"formula": "O2", "space_group": "C2/m", "share_of_atoms": 0.045, "formation_energy_eV_per_atom": -0.028, "structure_is_from": "the Materials Project"}], "energy_above_that_mixture_meV_per_atom": 37}, "notes_on_the_results": {"notes": ["Through its 6 O, Na1 shares edges with 4 Na and 2 C, and corners with 4 Na (Na–O–Na 102°) and 2 C. Through its 6 O, Na2 shares edges with 3 Na, and corners with 6 Na (Na–O–Na 102 to 118°) and 6 C. Through its 3 O, C shares an edge with 1 Na, and corners with 7 Na.", "Another structure of this formula, one from the Materials Project in space group C2/c, lies 30 meV per atom above the crystal.", "The relaxed crystal is itself among the listed phases, one from Alexandria.", "The magnetic order is undecided, since a rougher run with opposed spins, which are slight within the atomic spheres, ended near or below parallel spins and wasn't followed up.", "Its Fermi level lies about 0.2 eV below a gap of about 5.3 eV, with 2 holes between them for every 22 atoms. The crystal's carriers and moments are those of holes in its anions' p bands. A functional without exact exchange spreads such holes too far, and so can a hybrid on the same symmetric structure. A real crystal would probably trap them, on single anions or in bonds between two, and not be a magnetic metal."]}, "run_times": {"relaxation_and_ground_state": ["The learned potential PET-MAD, first guess at the structure, which DFT may not use (22 atoms): 12 s on 4 vCPUs (AMD EPYC).", "r²SCAN single point, 8 runs (22 atoms): from 12 s (72 k-points, light settings) to 34 s (72 k-points, spin-polarised, light settings) on 4 vCPUs (Intel Xeon), summing to 3.2 min.", "r²SCAN single point, 7 runs: from 4 s (22 atoms, 72 k-points, spin-polarised, light settings) to 37 s (22 atoms, 336 k-points, spin-polarised) on 16 vCPUs, summing to 1.7 min.", "r²SCAN relaxation, 3 runs (22 atoms, 5 steps): from 13 s (144 k-points, spin-polarised) to 20 s (336 k-points) on 16 vCPUs, summing to 51 s.", "r²SCAN single point with band energies, 2 runs (22 atoms, 336 k-points, spin-polarised): 25 s (bands at 17 k-points) and 56 s (bands at 180 k-points) on 16 vCPUs (Intel Xeon).", "Together these used 76 vCPU-minutes."]}}